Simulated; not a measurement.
{"formula": "ScCo4Ge2", "space_group": "P4_2/mnm", "property": "orbital make-up of the electronic states", "method": {"name": "r²SCAN, with Löwdin's projections of the states", "program": "our DFT code", "known_error": "In our tests on 61 crystals, our DFT code and VASP agreed within 0.05 eV on a centre and 1 point on a share nine times in ten, but another choice of orbitals often changes a share by 10 to 60% of itself, and typically moves a centre by 0.1 eV, or by 0.3 for an early metal's d and 0.7 for a metal's p."}, "notes": ["Our DFT code projects the states on free atoms' orbitals, made orthogonal by Löwdin's method, and our own script averages over energy, so counts and shares are approximate.", "A shell's centre is the mean energy of the middle 80% of its filled states, over all its element's atoms, and its marks are the means around their 10% and 90% points. Its count includes its share of the bonds, so a formally empty shell has one too.", "Energies are from the Fermi level, and states are counted down to −12 eV, or −17 for Sc 3d, Ge 4s and Ge 4p. A shell may have gaps between its marks, so its centre is a mean and needn't be a level. Weight in a distant band can pull a mark far out, and the centre too.", "Densities of states are of both spins, and are converged to about 5%, except beside narrow peaks and in dips. Those at the Fermi level are averaged over about 0.1 eV, so beside a steep edge they take in its tail.", "The rest of the states lies in shells that aren't named, such as most elements' outer s, or in no orbital, as between the atoms. Most metals' empty p shells aren't projected on, so their neighbours' counts and shares take in part of that weight.", "The d shell of Sc is wide enough to take in part of the neighbours' states, so its weight in the filled states and at the Fermi level can be too high.", "The remaining notes are on the crystal's structure and ground state.", "r²SCAN puts the magnetic metals Cr, Fe and Co too low in energy beside many of their compounds, so one that has been made can seem unstable, most of all where that element is among its competing phases.", "r²SCAN can give a metal moments that are too large, or that the real one lacks, and can choose the wrong order."], "values": {"filled_shells": {"Sc 3d": {"electrons_per_atom": 2.0, "centre_eV": -2.23, "lower_mark_eV": -6.9, "upper_mark_eV": -0.4}, "Co 3d": {"electrons_per_atom": 7.8, "centre_eV": -2.59, "lower_mark_eV": -4.6, "upper_mark_eV": -0.8}, "Ge 4s": {"electrons_per_atom": 1.4, "centre_eV": -9.71, "lower_mark_eV": -11.0, "upper_mark_eV": -4.9}, "Ge 4p": {"electrons_per_atom": 3.3, "centre_eV": -3.91, "lower_mark_eV": -6.1, "upper_mark_eV": -1.0}}, "states_at_the_fermi_level_per_eV_per_atom": 0.65, "mean_states_per_eV_per_atom_in_ranges_from_the_fermi_level": {"−1.5 to 0 eV": 0.95, "−0.3 to 0 eV": 0.58, "0 to 0.3 eV": 0.66, "0 to 1.5 eV": 0.8}, "shares_at_the_fermi_level_percent": {"Co 3d": 70, "Ge 4p": 13, "Sc 3d": 12, "Ge 4s": 1, "the rest": 5}, "states_at_the_fermi_level_per_eV_per_atom_of_its_element": {"Sc 3d": 0.54, "Co 3d": 0.8, "Ge 4s": 0.031, "Ge 4p": 0.29}}, "structure": {"cell": {"a": 6.918, "c": 3.911}, "sites": [["Sc", "2a", 0, 0, 0], ["Co", "8i", 0.1433, 0.5988, 0], ["Ge", "4f", 0.2879, 0.2879, 0]], "relaxed_in": "r²SCAN", "starting_structure": "a calculated one from the Alexandria database"}, "ground_state": {"method": "r²SCAN", "program": "our DFT code", "energy_above_hull_meV_per_atom": 49, "magnetic_order": "ferromagnetic"}, "notes_on_the_results": {"notes": ["Within 1.5 eV of the Fermi level the density of states, per eV and atom and averaged over about 0.1 eV, is highest (1.43) at −1.00 eV. Within 1.5 eV of the Fermi level it is lowest (0.47) at −0.30 eV."]}, "run_times": {"this_property": ["Our DFT code, r²SCAN single point with density of states (14 atoms, 225 k-points, 1,700-point k-mesh for the density of states, spin-polarised): 58 s on 16 vCPUs (AMD EPYC)."]}}